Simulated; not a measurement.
{"material": "ZrO2 with Ti on 6.25% of the cation sites, as a (001) film at +2% biaxial strain", "series": ["Fluorite oxides with 2 Ti on cation sites, in a cell of 32 formula units, as a (001) film at +2% strain: the host changes", "ZrO2 with 2 X on cation sites, in a cell of 32 formula units, as a (001) film at +2% strain: the element X changes", "ZrO2 with 2 Ti on cation sites, in a cell of 32 formula units, as a (001) film: the strain changes", "ZrO2 with n Ti on cation sites, in a cell of 32 formula units, as a (001) film at +2% strain: the number n changes"], "method": "Plane-wave PAW DFT in our DFT code, with static nuclei, in a neutral periodic cell of 32 formula units, Zr30Ti2O64. Structures were searched with the learned potential PET-MAD, which also proposed the steps, and relaxed on r²SCAN+rVV10's forces at the k-point (¼, ¼, ¼). Values in r²SCAN, PBEsol and LDA are each relaxed again in that functional, on its own lattice, and HSE06's are single points on the r²SCAN+rVV10 structures. Energies, gaps and charges are taken on four k-points that include Γ, after a search for lower electronic states, which also tries spin in the main method, and in the others if the gap is narrow. A gap is between the last filled and the first empty level there, a defect's included. The smooth cutoff is centred at 570 eV, or 510 eV in HSE06. The film is a bulk cell with no surfaces, whose plane is held at this strain from the same composition's stress-free polar phase (positive is tensile). It can stretch and shear out of that plane. The polar phase's long axis is a, its polar and spacer layers alternate along b, and its polar axis is c. Space groups are those of the pure oxides. Each phase was tested for a plateau by relaxing its atoms further, towards 0.001 eV/Å, and then its cell if they moved, and any fall of over 0.5 meV per formula unit was kept. The cations are in one fixed quasi-random arrangement. Coordinations are Hoppe's effective ones, with their weighted bond lengths. The search for the tetragonal phase leans against forms in which Hf and Zr lose their eighth bond, and of two searches for a sevenfold phase, one that keeps it whole is preferred to one that half collapses. Each rival phase is clamped to the same plane, in the lowest of the orientations that fit it best. The polar phase has the film's named orientation, and is listed again in its own lowest one, which is the fair match for its rivals. Lattices are in the first one's axes. The orientations that are tried follow the pure phase's shape and symmetry, so with dopants or vacancies an untried one can lie lower. The other methods keep the main one's orientations, which needn't be their lowest, as the functionals differ in how far they favour a denser one. A phase that wasn't found may last in an orientation that fits less well. Two cells' levels are lined up by the mean electrostatic potential at their O atoms. There is no vibrational, surface or interface energy.", "known_errors": ["The checks against measurements give mean differences, for r²SCAN+rVV10 unless another method is named. Our marks were set beforehand. A value's is in brackets, and changes between compositions or stresses have to be within 50% of their size, with 80% going the right way.", "The polar phase's lattice constants, against measured ones of HfO2 with Ce, Y or Zr and of ZrO2: 0.6% off on 16 values (mark 1%). This met our marks.", "The HSE06 gap, against a film of Hf0.5Zr0.5O2: 6% too high on 1 value (mark 10%). This met our marks.", "The tetragonal phase's energy over the monoclinic's at 0 K, against the heats of that change in hot HfO2 and ZrO2: 28% too high on 2 values (mark 30%); the change is 98% off. This missed our marks.", "Whether the dopants with which one lab found a high remanent polarisation (Y, La, Sr, Ba, Nd, Sm and Er) favour polar over monoclinic HfO2, at 6.25%, more than those with a low one (Al, Ga, In, Mg, Co and Ni): 42 of 42 pairs go the right way. This met our marks. The order within either group wasn't tested.", "Which way HfO2's phases move with more Y, Sr, Ba, Mg or Ce, against experiment: 5 of 6 go the right way. This met our marks. The wrong one is Mg's.", "Other dopants weren't checked, nor the effects of vacancies or strain.", "VASP's r²SCAN+rVV10 differs by 6% on 23 energies (of 36 meV per formula unit on average).", "In undoped crystals, on 33 energies (of 47 meV per formula unit on average), the differences from the RPA are 6% for r²SCAN+rVV10, 33% for r²SCAN, 13% for PBEsol, 35% for LDA and 50% for HSE06.", "A doped cell's stress-free phases are searched twice, the second time harder. So a lower form may remain.", "Another quasi-random arrangement of the dopants changed 84 energies between phases by 24% on average, and 28 meV per formula unit at most."], "energy_over_the_polar_phase_meV_per_formula_unit": {"monoclinic (P2₁/c)": {"r²SCAN+rVV10": -62.1, "r²SCAN": -77.0, "PBEsol": -80.7, "LDA": -71.8, "HSE06": -91.8, "methods_agree_on_the_sign": "yes"}, "antipolar orthorhombic (Pbca)": {"r²SCAN+rVV10": -7.6, "r²SCAN": 4.4, "PBEsol": -7.2, "LDA": -15.6, "HSE06": 10.2, "methods_agree_on_the_sign": "no"}, "best-oriented polar": {"r²SCAN+rVV10": -11.0, "r²SCAN": -11.2, "PBEsol": -10.0, "LDA": -9.9, "HSE06": -11.9, "methods_agree_on_the_sign": "yes"}}, "lowest_of_these": {"r²SCAN+rVV10": "monoclinic", "r²SCAN": "monoclinic", "PBEsol": "monoclinic", "LDA": "monoclinic", "HSE06": "monoclinic"}, "changes": {"from": "ZrO2 with Ti on 6.25% of the cation sites, as a (001) film at 0% biaxial strain", "the monoclinic (P2₁/c) phase's energy over that of the polar phase in the film's named orientation, in meV per formula unit": {"r²SCAN+rVV10": -30.2, "r²SCAN": -34.2, "PBEsol": -31.0, "LDA": -33.0, "HSE06": -39.4, "methods_agree_on_the_sign": "yes"}, "the antipolar orthorhombic (Pbca) phase's energy over that of the polar phase in the film's named orientation, in meV per formula unit": {"r²SCAN+rVV10": 1.3, "r²SCAN": 6.5, "PBEsol": -0.1, "LDA": -4.9, "HSE06": 9.4, "methods_agree_on_the_sign": "no"}, "the best-oriented polar phase's energy over that of the polar phase in the film's named orientation, in meV per formula unit": {"r²SCAN+rVV10": -11.0, "r²SCAN": -11.2, "PBEsol": -10.0, "LDA": -9.9, "HSE06": -11.9, "methods_agree_on_the_sign": "yes"}, "the polar phase's gap, in eV": {"r²SCAN+rVV10": 0.08, "r²SCAN": 0.12, "PBEsol": 0.06, "LDA": 0.02, "HSE06": 0.08, "methods_agree_on_the_sign": "too close to tell"}, "the polar phase's last filled and first empty levels, in eV": {"HSE06": [-0.05, 0.03]}}, "phases": {"polar orthorhombic (Pca2₁)": {"search": "PET-MAD relaxed 17 starts, of which 17 kept this phase, and r²SCAN+rVV10 refined 1.", "r²SCAN+rVV10": {"a_b_c_A": [5.37, 5.141, 5.02], "angles_deg": [90.5, 90.0, 90.0], "volume_per_cation_site_A3": 34.64, "by_element": {"Ti": {"coordination": 5.3, "bond_A": 1.975, "bader_charge_e": 2.35}, "Zr": {"coordination": 6.5, "bond_A": 2.148, "bader_charge_e": 2.69}, "O": {"coordination": 3.2, "bond_A": 2.135, "bader_charge_e": -1.33}}, "mean_anion_shifts_from_fluorite_A": {"tetragonal_along_a": 0.397, "polar_along_c": 0.238, "antipolar_along_c": 0.256}, "mean_stress_in_the_plane_GPa": 6.9, "rms_shift_from_the_pure_phase_A": 0.12}, "r²SCAN": {"a_b_c_A": [5.394, 5.154, 5.037], "angles_deg": [90.6, 89.8, 90.0]}, "PBEsol": {"a_b_c_A": [5.354, 5.131, 5.005], "angles_deg": [90.5, 90.0, 90.0]}, "LDA": {"a_b_c_A": [5.305, 5.095, 4.958], "angles_deg": [90.4, 90.0, 90.0]}, "gap_eV": {"r²SCAN+rVV10": 3.5, "r²SCAN": 3.55, "PBEsol": 3.09, "LDA": 3.06, "HSE06": 4.76}}, "monoclinic (P2₁/c)": {"search": "PET-MAD relaxed 20 starts, of which 20 kept this phase, and r²SCAN+rVV10 refined 2.", "r²SCAN+rVV10": {"a_b_c_A": [5.37, 5.141, 5.133], "angles_deg": [90.0, 99.5, 90.0], "volume_per_cation_site_A3": 34.94, "by_element": {"Ti": {"coordination": 5.3, "bond_A": 1.989, "bader_charge_e": 2.35}, "Zr": {"coordination": 6.7, "bond_A": 2.137, "bader_charge_e": 2.68}, "O": {"coordination": 3.4, "bond_A": 2.13, "bader_charge_e": -1.33}}, "mean_stress_in_the_plane_GPa": 0.1}, "r²SCAN": {"a_b_c_A": [5.394, 5.154, 5.143], "angles_deg": [90.0, 99.5, 90.0]}, "PBEsol": {"a_b_c_A": [5.354, 5.131, 5.126], "angles_deg": [90.0, 99.9, 90.0]}, "LDA": {"a_b_c_A": [5.305, 5.095, 5.09], "angles_deg": [90.0, 100.0, 90.0]}, "gap_eV": {"r²SCAN+rVV10": 3.44, "r²SCAN": 3.47, "PBEsol": 3.03, "LDA": 3.01, "HSE06": 4.68}, "last_filled_and_first_empty_levels'_shifts_from_the_polar_phase_eV": {"HSE06": [0.06, -0.02]}}, "antipolar orthorhombic (Pbca)": {"search": "PET-MAD relaxed 18 starts, of which 18 kept this phase, and r²SCAN+rVV10 refined 1.", "r²SCAN+rVV10": {"a_b_c_A": [5.37, 5.141, 4.928], "volume_per_cation_site_A3": 34.01, "by_element": {"Ti": {"coordination": 6.1, "bond_A": 2.048, "bader_charge_e": 2.35}, "Zr": {"coordination": 6.8, "bond_A": 2.161, "bader_charge_e": 2.69}, "O": {"coordination": 3.4, "bond_A": 2.149, "bader_charge_e": -1.33}}, "mean_stress_in_the_plane_GPa": 7.6}, "r²SCAN": {"a_b_c_A": [5.394, 5.154, 4.939]}, "PBEsol": {"a_b_c_A": [5.354, 5.131, 4.918]}, "LDA": {"a_b_c_A": [5.305, 5.095, 4.882]}, "gap_eV": {"r²SCAN+rVV10": 3.36, "r²SCAN": 3.35, "PBEsol": 2.99, "LDA": 3.01, "HSE06": 4.6}, "last_filled_and_first_empty_levels'_shifts_from_the_polar_phase_eV": {"HSE06": [-0.09, -0.25]}}, "tetragonal (P4₂/nmc)": {"search": "PET-MAD relaxed 1 start, of which 0 kept this phase, and r²SCAN+rVV10 refined 1.", "not_found": "In r²SCAN+rVV10 it relaxed to a structure nearer to the monoclinic phase. It ended 0.08 Å rms from the pure monoclinic phase, with 0 atoms over 0.7 Å from its sites, and 11% of the way to the tetragonal phase. That end lies at -62.0 meV per formula unit from the polar phase."}, "best-oriented polar": {"search": "PET-MAD relaxed 18 starts, of which 18 kept this phase, and r²SCAN+rVV10 refined 2.", "r²SCAN+rVV10": {"a_b_c_A": [5.37, 5.141, 4.992], "angles_deg": [90.5, 90.0, 90.0], "volume_per_cation_site_A3": 34.45, "by_element": {"Ti": {"coordination": 5.4, "bond_A": 1.978, "bader_charge_e": 2.35}, "Zr": {"coordination": 6.5, "bond_A": 2.146, "bader_charge_e": 2.69}, "O": {"coordination": 3.2, "bond_A": 2.132, "bader_charge_e": -1.33}}, "mean_stress_in_the_plane_GPa": 5.1}, "r²SCAN": {"a_b_c_A": [5.394, 5.154, 5.006], "angles_deg": [90.5, 90.0, 90.0]}, "PBEsol": {"a_b_c_A": [5.354, 5.131, 4.979], "angles_deg": [90.5, 90.0, 90.0]}, "LDA": {"a_b_c_A": [5.305, 5.095, 4.935], "angles_deg": [90.4, 90.0, 90.0]}, "gap_eV": {"r²SCAN+rVV10": 3.5, "r²SCAN": 3.55, "PBEsol": 3.08, "LDA": 3.06, "HSE06": 4.77}, "last_filled_and_first_empty_levels'_shifts_from_the_polar_phase_eV": {"HSE06": [-0.01, 0.0]}}, "non-polar orthorhombic (Pbcn)": {"not_found": "It wasn't found without stress, so it wasn't tried as a film."}}, "r²SCAN+rVV10_structure_of_the_polar_phase": {"cell_A": [[10.739, 0.0, 0.0], [0.0, 10.282, 0.0], [0.004, -0.088, 10.039]], "fractional_positions": {"Ti": "0.0267 0.9963 0.0065; 0.2247 0.4963 0.2609", "Zr": "0.0156 0.0078 0.5001; 0.9868 0.2365 0.2432; 0.9831 0.2407 0.7534; 0.0197 0.5077 0.0040; 0.0098 0.5047 0.5015; 0.9879 0.7428 0.2535; 0.9861 0.7453 0.7505; 0.2375 0.0085 0.2500; 0.2324 0.0045 0.7548; 0.2632 0.2482 0.0038; 0.2641 0.2403 0.5018; 0.2327 0.5084 0.7469; 0.2680 0.7391 0.0030; 0.2618 0.7381 0.4932; 0.5113 0.0093 0.9995; 0.5135 0.0079 0.4983; 0.4900 0.2478 0.2523; 0.4829 0.2460 0.7496; 0.5173 0.5112 0.9958; 0.5146 0.5061 0.4976; 0.4882 0.7443 0.2487; 0.4818 0.7441 0.7449; 0.7366 0.0072 0.2450; 0.7319 0.0102 0.7484; 0.7629 0.2459 0.9973; 0.7665 0.2427 0.4970; 0.7384 0.5064 0.2487; 0.7364 0.5116 0.7483; 0.7645 0.7486 0.0012; 0.7630 0.7455 0.5000", "O": "0.1437 0.1414 0.1283; 0.1121 0.1413 0.3775; 0.1396 0.1410 0.6302; 0.0967 0.1291 0.8826; 0.0724 0.4040 0.1775; 0.1823 0.4074 0.4219; 0.0677 0.4056 0.6732; 0.1800 0.4041 0.9200; 0.1534 0.6296 0.1335; 0.1062 0.6362 0.3779; 0.1361 0.6426 0.6268; 0.1107 0.6447 0.8805; 0.0699 0.9054 0.1685; 0.1783 0.9024 0.4189; 0.0677 0.9068 0.6738; 0.1809 0.9068 0.9315; 0.3921 0.1207 0.1264; 0.3617 0.1077 0.3761; 0.3882 0.1098 0.6259; 0.3523 0.1156 0.8768; 0.3161 0.3624 0.1817; 0.4323 0.3397 0.4296; 0.3177 0.3458 0.6740; 0.4300 0.3465 0.9277; 0.4058 0.6272 0.1109; 0.3515 0.6034 0.3594; 0.3860 0.6098 0.6158; 0.3602 0.6098 0.8682; 0.3224 0.8505 0.1726; 0.4291 0.8404 0.4260; 0.3145 0.8430 0.6723; 0.4282 0.8494 0.9176; 0.6427 0.1415 0.1233; 0.6117 0.1403 0.3725; 0.6378 0.1433 0.6228; 0.6010 0.1402 0.8739; 0.5706 0.4076 0.1726; 0.6804 0.4045 0.4220; 0.5673 0.4102 0.6759; 0.6832 0.4097 0.9218; 0.6489 0.6394 0.1233; 0.6089 0.6387 0.3728; 0.6379 0.6415 0.6224; 0.6100 0.6461 0.8726; 0.5698 0.9071 0.1719; 0.6801 0.9069 0.4227; 0.5667 0.9069 0.6720; 0.6817 0.9108 0.9262; 0.8986 0.1023 0.1099; 0.8629 0.1088 0.3670; 0.8890 0.1109 0.6189; 0.8447 0.1280 0.8606; 0.8224 0.3411 0.1745; 0.9317 0.3426 0.4206; 0.8197 0.3491 0.6693; 0.9317 0.3502 0.9250; 0.8969 0.6109 0.1267; 0.8585 0.6104 0.3761; 0.8882 0.6122 0.6259; 0.8610 0.6202 0.8757; 0.8197 0.8413 0.1794; 0.9308 0.8442 0.4264; 0.8184 0.8451 0.6775; 0.9356 0.8633 0.9287"}}, "run_times": ["one phase's search with PET-MAD, and its r²SCAN+rVV10 relaxations in our DFT code, 5 runs (96 atoms): 165 to 305 s each on 4 vCPUs (AMD EPYC).", "one phase's search with PET-MAD, and its r²SCAN+rVV10 relaxations in our DFT code, 5 runs (96 atoms): 132 to 259 s each on 8 vCPUs (AMD EPYC).", "tighter r²SCAN+rVV10 relaxations of the phases in our DFT code, 5 runs (96 atoms): 41 to 163 s each on 8 vCPUs (AMD EPYC, Intel Xeon).", "one phase's r²SCAN+rVV10 relaxations in our DFT code as a clamped film, with starts and steps from PET-MAD, 5 runs (96 atoms): 187 to 512 s each on 8 vCPUs (Intel Xeon).", "r²SCAN+rVV10 single points in our DFT code, with a search for lower electronic states and Bader charges (96 atoms): 1,913 s on 8 vCPUs (Intel Xeon).", "the phases, bands and saddle relaxed again in r²SCAN, in our DFT code, with steps from PET-MAD (96 atoms): 3,058 s on 8 vCPUs (Intel Xeon).", "tighter r²SCAN relaxations of the phases in our DFT code (96 atoms): 424 s on 8 vCPUs (Intel Xeon).", "r²SCAN single points in our DFT code, with a search for lower electronic states (96 atoms): 1,053 s on 8 vCPUs (Intel Xeon).", "the phases, bands and saddle relaxed again in PBEsol, in our DFT code, with steps from PET-MAD (96 atoms): 2,060 s on 8 vCPUs (AMD EPYC).", "tighter PBEsol relaxations of the phases in our DFT code (96 atoms): 265 s on 8 vCPUs (Intel Xeon).", "PBEsol single points in our DFT code, with a search for lower electronic states (96 atoms): 218 s on 8 vCPUs (Intel Xeon).", "the phases, bands and saddle relaxed again in LDA, in our DFT code, with steps from PET-MAD (96 atoms): 3,277 s on 8 vCPUs (Intel Xeon).", "tighter LDA relaxations of the phases in our DFT code (96 atoms): 255 s on 8 vCPUs (Intel Xeon).", "LDA single points in our DFT code, with a search for lower electronic states (96 atoms): 212 s on 8 vCPUs (Intel Xeon).", "HSE06 single points in our DFT code, with a search for lower electronic states (96 atoms): 4,977 s on 16 vCPUs (Intel Xeon).", "HSE06 single points in our DFT code, with a search for lower electronic states (96 atoms): 96 s on one H100."]}